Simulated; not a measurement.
{"material": "amorphous Sn₆₈In₂₁Zn₁₁ oxide", "family": "amorphous oxide semiconductors", "design": {"base": "Sn", "second": "Zn", "second_percent": 11, "third": "In", "third_percent": 21, "fourth": null, "fourth_percent": 0}, "nominal_atomic_percent": {"In": 7.54, "O": 64.09, "Sn": 24.42, "Zn": 3.95}, "method": "The learned potential PET-MAD-S 1.6 cooled 6 melts of about 102 atoms (starting temperature 3300 to 3600 K) at 73 to 79 K/ps, with its pressure corrected to DFT's, to 45% of their starting temperature, and then to 300 K in a few ps. r²SCAN+rVV10 then relaxed each glass's atoms and volume at 0 K. Springs kept the hot anions from pairing. So fast a quench leaves more disorder than a real glass has, and the composition may really crystallise or unmix. VASP then calculated the cells in r²SCAN+rVV10 at one k-point, without spin. A cell counts as relaxed if no force is over 0.15 eV/Å. A learned potential proposes how the ions follow a strain or a field, and directions in which it slides are pinned. That can leave one cell's modulus a fifth too high. The moduli are Voigt's averages, an upper bound. Neighbours are counted within 1.32 times the cation's usual distance to its three nearest anions, and their means are over the cations. The mean bond length averages each kind of bond's median. The formation energy is from the elements' crystals and molecules, whose runs had their own cutoff and k-meshes, with no correction. The electrons' responses are plain r²SCAN's. ε∞ is from our DFT code, by perturbation theory on a 3×3×3 mesh, with the cells as VASP had relaxed them. The ions' part of κ is VASP's, with Born charges from a finite field at one k-point. The spectrum is VASP's, of independent electrons on a 3×3×3 mesh, with the empty bands raised by HSE06's shift. Tauc's line is fitted where α is 30,000 to 200,000 per cm, and no gap is given where it ends well below the cells' lowest transitions. The index is at 633 nm, from our DFT code's ε∞, with that spectrum's dispersion.", "check_against_measurements": {"summary": "Against measurements on dense films and bulk glasses of oxides and oxynitrides, this method's mean error, and its root-mean-square error in a change, were: density 1% low and 5% (45 cases); Young's modulus 18% low and 21% (29 cases); index 1% high and 3% (34 cases); dielectric constant κ 3% low and 37% (76 cases); Tauc gap 13% low and 23% (31 cases, and 1 with no value). Over amorphous materials of all sorts, they were 1% high and 2% for 50 bond lengths, and 1% high and 13% for 53 coordination numbers. No formation energy or thermal conductivity was compared. Those cases had ε∞ from VASP's finite field at one k-point, so the index and κ with our DFT code's ε∞ haven't been compared with measurements.", "properties": {"density": {"bar": "met", "least_change_taken_as_resolved": "12%"}, "Young's modulus": {"bar": "missed, with an error in a change of 21% (23% among films), against a bar of 11% and 64% for predicting no change", "least_change_taken_as_resolved": "26%"}, "refractive index": {"bar": "missed, with an error in a change of 4.1% among films, against a bar of 3.5% and 19% for predicting no change", "least_change_taken_as_resolved": "7%"}, "dielectric constant κ": {"bar": "missed, with an error in a change of 37% (45% among films), against a bar of 15% and 90% for predicting no change", "least_change_taken_as_resolved": "57%"}, "mean bond length": {"bar": "missed, with an error in a change of 2.7% among films, against a bar of 2% and 22% for predicting no change", "least_change_taken_as_resolved": "4%"}, "mean coordination number": {"bar": "missed, with an error in a change of 13% (15% among films), against a bar of 10% and 69% for predicting no change", "least_change_taken_as_resolved": "17%"}}}, "density_g_per_cm3": {"mean": 6.638, "standard_error": 0.033, "cells": 6}, "youngs_modulus_gpa": {"mean": 122.494, "standard_error": 4.587, "cells": 6}, "refractive_index": {"mean": 2.163, "standard_error": 0.01, "cells": 4}, "static_dielectric_constant": {"mean": 15.47, "standard_error": 0.705, "cells": 4}, "mean_coordination": {"mean": 5.667, "standard_error": 0.044, "cells": 6}, "mean_bond_length_angstrom": {"mean": 2.082, "standard_error": 0.001, "cells": 6}, "formation_energy_ev_per_atom": {"mean": -1.744, "standard_error": 0.006, "cells": 6}, "reuss_lower_bound_on_youngs_modulus_gpa": 114.608, "neighbours": {"In": {"O": {"number": 5.848, "median_distance_angstrom": 2.167}}, "O": {"In": {"number": 0.688, "median_distance_angstrom": 2.167}, "Sn": {"number": 2.202, "median_distance_angstrom": 2.063}, "Zn": {"number": 0.284, "median_distance_angstrom": 2.028}}, "Sn": {"O": {"number": 5.779, "median_distance_angstrom": 2.063}}, "Zn": {"O": {"number": 4.625, "median_distance_angstrom": 2.028}}}, "notes_on_the_results": {"remarks": ["HSE06's highest filled and lowest empty levels at Γ, which may be a defect's, lie 2.10, 2.15, 1.74, 2.22 eV apart in the cells. It puts the six levels on each side of the gap 1.13 eV further apart, on average, than r²SCAN does.", "No Tauc gap is given, since the fitted line ends below the cells' lowest transitions.", "The cells' own indices are 2.153, 2.141, 2.186, 2.173, and those cells' mean density is 6.612 g/cm³."]}, "run_times": ["r²SCAN response to a field in our DFT code, 4 runs (103 atoms): 30 to 36 s each on one H100."]}